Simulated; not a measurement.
{"formula": "ZnHf(SO4)3", "space_group": "R3c", "property": "Bader charges", "method": {"name": "r²SCAN, with Bader's analysis of the density", "program": "our DFT code", "known_error": "In our tests on over 100 crystals, our DFT code's and VASP's mean charges of an element differed by 0.01 e in the median, and by about 0.3 e at most, in perchlorates, where our DFT code's match a calculation with all the electrons."}, "notes": ["A Bader charge is not an oxidation state: in a salt it's usually smaller, and in an alloy it also counts how the atoms share the space.", "Our own script averages the atoms' charges, and gives any maximum of the density on a bond between two like atoms of a non-metal or metalloid to those atoms.", "The values leave out spin–orbit coupling.", "The remaining notes are on the crystal's structure and ground state.", "The gap in r²SCAN is typically 20 to 30% too narrow, by our tests."], "structure": {"cell": {"a": 8.683, "c": 22.781}, "sites": [["Zn", "6a", 0, 0, 0.0016], ["Hf", "6a", 0, 0, 0.2086], ["S", "18b", 0.0095, 0.2933, 0.1023], ["O", "18b", 0.0334, 0.2084, 0.7596], ["O", "18b", 0.0443, 0.2155, 0.0513], ["O", "18b", 0.1573, 0.4615, 0.8216], ["O", "18b", 0.1545, 0.47, 0.1139]], "relaxed_in": "r²SCAN", "starting_structure": "a calculated one from the Materials Project"}, "values": {"mean_charges_e": {"Zn": 1.56, "Hf": 2.86, "S": 4.15, "O": -1.41}, "mean_basin_volumes_Å3": {"Zn": 8.3, "Hf": 10.0, "S": 3.5, "O": 16.2}}, "ground_state": {"method": "r²SCAN", "program": "our DFT code", "energy_above_hull_meV_per_atom": 0, "magnetic_order": "none"}, "notes_on_the_results": {"notes": ["The basins leave out 10% of the cell, where the density is under 0.001 electrons per bohr³."]}, "run_times": {"this_property": ["Our DFT code, r²SCAN single point with Bader charges (34 atoms, 108 k-points): 25 s on 16 vCPUs (AMD EPYC)."]}}